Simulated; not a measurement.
{"formula": "Na3CeNp2S6", "space_group": "C2/m", "property": "magnetic ordering temperature, exchange couplings and magnons", "method": {"name": "r²SCAN fit to collinear orders' energies, with a classical Monte Carlo", "program": "The DFT code and UppASD 6.0.2", "known_error": "Our tests had too few crystals with such spins to give its error."}, "notes": ["These values belong to the calculated collinear order, which may well not be the real one, and another order would have others.", "The Curie–Weiss temperature is much rougher than an ordering temperature, and can have the wrong sign where couplings compete.", "The remaining notes are on the crystal's structure and ground state.", "r²SCAN leaves the 4f electron of trivalent Ce at the Fermi level, which can make an insulator a metal. A partly filled 4f shell has several states in r²SCAN, and a calculation can end in one that is up to 0.1 eV per atom above the lowest.", "A partly filled 5f shell has several states in r²SCAN, and a calculation can end in one that is up to 0.1 eV per atom above the lowest, with another gap and another ranking of the magnetic orders.", "The ground state's moments on neptunium are the spins alone, without the orbital moments that spin–orbit coupling brings. The real moments on neptunium, and their order, may be quite different, or they may vanish.", "r²SCAN puts the filled 5f levels of neptunium too high and the empty ones too low, so the real gap may be much wider than r²SCAN's.", "r²SCAN can choose the wrong magnetic order, or give one to a crystal that really has none."], "caution": "Some of these results are doubtful; see the notes after them.", "values": {"neel_temperature_K": null}, "structure": {"cell": {"a": 7.149, "b": 12.387, "c": 7.019, "beta": 109.84}, "sites": [["Na", "2a", 0, 0, 0], ["Na", "4g", 0, 0.3337, 0], ["Ce", "2d", 0, 0.5, 0.5], ["Np", "4h", 0, 0.1669, 0.5], ["S", "4i", 0.2408, 0, 0.7332], ["S", "8j", 0.246, 0.3315, 0.7329]], "relaxed_in": "r²SCAN", "starting_structure": "a calculated one from the Alexandria database"}, "ground_state": {"method": "r²SCAN", "program": "dft", "energy_above_hull_meV_per_atom": 0, "magnetic_order": "antiferromagnetic"}, "notes_on_the_results": {"notes": ["The fit is too poor for any of the figures below to be given as a value. Such a misfit comes from couplings of more than two spins, from orbitals that are filled differently in different orders, or from longer couplings than could be fitted.", "The couplings are from the energies of collinear orders, with the relaxed crystal held. 31 runs were made, in cells of up to 24 atoms, of which 1 is left out, for moments that changed their sizes or directions. The k-meshes have 30 to 64 points.", "They are fitted to E = −Σ J e·e over pairs of unit vectors, so a positive J favours parallel spins. There are 7 couplings, out to 7.0 Å, which take in those of longer bonds. Of the couplings, 5 are too small to tell from none, and taken as none. The fit has no separate term for one bond within that reach, at 7.02 Å, so its coupling is either missing or taken in by others. The fit misses the energies by 25 meV per spin, where those energies span 160 meV per spin. The spins are Ce 1.0 and Np 4.0 μB, by the orders' net moments. Spin–orbit coupling is left out, and the functional describes the f moments of Ce and Np badly, so what follows may be far from the truth.", "The chief couplings in meV, each with the first atom's number of such neighbours and how their spins lie: Ce–Np +27.2 (4 at 4.13 Å, half opposed); Np–Np −23.1 (2 at 7.02 Å, opposed).", "All of one atom's couplings add up to: Ce 0.00, Np +46.3 meV. In such a sum each counts as positive where it favours this order. In the model, parallel spins lie 5.4 meV per spin below this order, with the structure held.", "Cooled in UppASD, the model ends in a spiral or canted state, 36 meV per spin below this order. That gain is 70.1% of the cooled state's energy. In that state the Ce–Np pairs at 4.13 Å that are opposed in this order have a mean cosine of +1.00. The gain is under twice what the fit misses its own energies by, so it doesn't show which state is really lower.", "In a classical Monte Carlo (UppASD) the cooled state orders at 193 K, against 400 K in mean field. That state isn't the collinear order that was calculated. In one direction its order has next to no stiffness, since its layers or chains are hardly coupled or since couplings cancel, and a lone layer or chain of such spins never quite orders. So the Monte Carlo's figure is only an estimate: the temperature at which the order spreads across the finite sample that was simulated, or across one of its layers. Whether and where the real crystal orders would depend on its anisotropy and on quantum fluctuations, which are left out. The Curie–Weiss temperature is −72 K for these classical spins.", "With the same couplings, quantum spins that all had one S would have mean-field and Curie–Weiss temperatures (S + 1)/S times as large as these classical ones. But the model's moments differ in size, and if the real spins do too, no such factor holds."]}, "run_times": {"this_property": ["r²SCAN single point, 28 runs (24 atoms, spin-polarised): from 51 s (30 k-points) to 30 min (32 k-points) on 16 vCPUs, summing to 4.8 h.", "r²SCAN single point, 3 runs (12 atoms, 4×4×4 k-mesh, spin-polarised): 6.5 to 13 min each on 4 vCPUs (Intel Xeon), summing to 26 min.", "r²SCAN single point, with its SCF unconverged, 2 runs (24 atoms, 32 k-points, spin-polarised): 4.8 to 7.2 min each on 16 vCPUs (Intel Xeon).", "UppASD, classical Heisenberg Monte Carlo temperature scan with the model's ground state (6 spins and 12 couplings per cell, supercells of some thousands of spins): 3.0 min on 16 vCPUs (Intel Xeon).", "Together these used 83 vCPU-hours."]}}